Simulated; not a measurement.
{"formula": "NbVAs", "space_group": "Pnma", "property": "relaxed structure and formation energy", "method": {"name": "r²SCAN", "program": "dft", "known_error": "On compounds other than oxides and halides in our tests, it missed measured formation enthalpies by 0.06 eV per atom and volumes by 1.6% on average. Its competing phases and elements may have used any of our builds. Put on one zero, their energies agreed within 0.13 meV per atom in nine of ten, but about one magnetic run in fifty ended in another state."}, "notes": ["A learned potential took the relaxation's first steps, and DFT finished it. No distortion of lower symmetry was looked for, except any that an order of spins or orbitals brings, so the crystal may be unstable against one.", "The hull is built from a list of measured and predicted phases of these elements, in the same method. Most of those were relaxed by a learned potential and then loosely by DFT, which in a few left the potential's cell as it was.", "In our tests the cohesive energies of 22 transition metals missed by 0.4 eV per atom on average, and a compound carries its elements' errors in proportion.", "The states at the Fermi level are averaged over about 0.1 eV.", "The formation energy is relative to bcc Nb, bcc V and black As (not its usual form).", "Our list of phases has no other structure of this formula, so none was compared."], "structure": {"cell": {"a": 6.582, "b": 3.491, "c": 7.924}, "sites": [["Nb", "4c", 0.0446, 0.25, 0.1653], ["V", "4c", 0.1327, 0.25, 0.5575], ["As", "4c", 0.2561, 0.25, 0.8597]], "relaxed_in": "r²SCAN", "before_relaxation": {"source": "a guess, made by putting other elements into another crystal's structure, and relaxing or resizing it with learned potentials", "space_group": "Pnma", "cell": {"a": 6.682, "b": 3.482, "c": 7.898}, "sites": [["Nb", "4c", 0.0432, 0.25, 0.1652], ["V", "4c", 0.1313, 0.25, 0.5592], ["As", "4c", 0.2561, 0.25, 0.8612]]}}, "values": {"formation_energy_eV_per_atom": -0.637, "energy_above_hull_meV_per_atom": 0, "cohesive_energy_eV_per_atom": 5.3, "band_gap_eV": 0.0, "states_at_fermi_level_per_eV_per_atom": 0.64, "unenhanced_sommerfeld_coefficient_mJ_per_K2_per_mol_of_atoms": 1.51, "density_g_per_cm3": 7.98, "volume_Å3_per_atom": 15.17, "magnetic_order": "none", "dimensions_of_bonding": 3, "is_polar": false, "nearest_neighbours_Å": {"V–As": 2.46, "Nb–As": 2.65}, "neighbours": {"Nb": "5 As (2 at 2.65, 2 at 2.67 and 1 at 2.79 Å), 6 V at 2.88 to 3.24 Å and 6 Nb (2 at 3.20, 2 at 3.49 and 2 at 3.55 Å)", "V": "4 As (2 at 2.46, 1 at 2.53 and 1 at 2.56 Å), 2 V at 2.63 Å and 6 Nb at 2.88 to 3.24 Å [VAs₄ tetrahedron, angles 91 to 121°]", "As": "4 V (2 at 2.46, 1 at 2.53 and 1 at 2.56 Å) and 5 Nb (2 at 2.65, 2 at 2.67 and 1 at 2.79 Å)"}, "lowest_mixture_of_other_formulas": [{"formula": "V3As", "space_group": "Pm-3n", "share_of_atoms": 0.444, "formation_energy_eV_per_atom": -0.527, "structure_is_from": "the Materials Project"}, {"formula": "Nb2As", "space_group": "Pnnm", "share_of_atoms": 0.333, "formation_energy_eV_per_atom": -0.64, "structure_is_by_analogy": true}, {"formula": "NbAs", "space_group": "I4_1md", "share_of_atoms": 0.222, "formation_energy_eV_per_atom": -0.792, "structure_is_from": "the Materials Project"}], "energy_above_that_mixture_meV_per_atom": -14}, "notes_on_the_results": {"notes": ["Through its 5 As, Nb shares edges with 6 Nb and 6 V, and corners with 8 Nb (Nb–As–Nb 138 to 139°) and 8 V. Through its 4 As, V shares edges with 6 Nb and 2 V, and corners with 8 Nb and 8 V (V–As–V 91 to 134°).", "The relaxed crystal is itself among the listed phases, one built by analogy with a form of NbVP.", "No lower state came from starting with parallel or opposed spins."]}, "run_times": {"relaxation_and_ground_state": ["The learned potential PET-OMat, first guess at the structure, which DFT may not use (12 atoms): 9 s on 4 vCPUs (Intel Xeon).", "r²SCAN single point, 10 runs (12 atoms): from 11 s (168 k-points, light settings) to 41 s (168 k-points, spin-polarised, light settings) on 4 vCPUs (AMD EPYC), summing to 3.5 min.", "r²SCAN single point, 3 runs (spin-polarised, light settings): from 8 s (12 atoms, 168 k-points) to 32 s (24 atoms, 96 k-points) on 16 vCPUs (AMD EPYC), summing to 60 s.", "r²SCAN relaxation (12 atoms, 216 k-points, 6 steps): 12 s on 16 vCPUs (AMD EPYC).", "r²SCAN single point with band energies (12 atoms, 270 k-points, bands at 226 k-points): 13 s on 16 vCPUs (AMD EPYC).", "Together these used 37 vCPU-minutes."]}}